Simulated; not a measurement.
{"formula": "PdSeO3", "space_group": "C2/m", "property": "point defect", "of": {"defect": "Cl on O's site", "site": ["O", "4i", 0.1136, 0, 0.8655]}, "method": {"name": "r²SCAN+rVV10 supercell at one k-point, searched from several starting structures in PBEsol, relaxed in VASP, given its energies by single points in our DFT code, corrected for its size, and set against HSE06's band edges", "program": "VASP 6.6.1 for the supercells' structures, with our DFT code for their energies, our DFT code for the band edges and the permittivity, and pydefect 0.10.1 for the correction", "known_error": "Twenty donors' levels were 0.15 eV from measured ones on average, but the seven deeper than 0.1 eV were 0.4 off and the worst 1.4; formation energies were 0.5 eV off for Schottky and Frenkel pairs, nearly all in halides, and a like calculation of neutral oxygen vacancies was 0.8 eV off. All those tests but the oxygen vacancies' had VASP's energies for the supercells, and not our DFT code's. The cells weren't relaxed again in our DFT code, which would usually change the energies only slightly. A capture's relaxation and emission peak are more sensitive to that."}, "notes": ["Charges from +1 to −1 were calculated, in a supercell of 50 atoms whose images lie 9.7 Å apart. There, at one mean-value k-point, away from Γ, VASP relaxed twelve defect structures with PBEsol, and then, with r²SCAN+rVV10, the best at each charge that the defect held. A relaxation stops, often at its first step in the second functional, once it is predicted to gain under 4 meV more in the first or 8 meV in the second, and that gain is counted. One that runs out of steps may have up to 50 meV left. The size correction (after Kumagai and Oba) uses a static permittivity of 5.1 to 7.6 by axis. Of two sites it is on the one that is lowest at a charge of +1, by 0.18 eV in PBEsol. Its other charges were started only there, and on another site its levels may differ.", "This method has missed carriers that trap themselves on low-spin Co in its oxides, so it may miss one on Pd here, and a level near a band edge may in truth be deeper.", "Only the nearest neighbours are listed, so longer bonds may be left out."], "caution": "Some of these results are doubtful; see the notes after them.", "values": {"host_band_gap_eV": 2.19, "stable_charges": [1, 0], "further_charges_may_be_stable": true, "transition_levels": [{"charges": "+1/0", "above_valence_band_eV": 1.24, "below_conduction_band_eV": 0.95}], "formation_energy_with_fermi_level_at_valence_band_top_eV": {"+1": 0.77, "0": 2.01}, "formation_energy_with_fermi_level_in_mid_gap_eV": 1.86, "growth_for_these_energies": {"chemical_potentials_from_elements_at_0_K_eV": {"Cl": -1.2, "O": -0.92}, "in_equilibrium_with": ["the phases into which the crystal would decompose, in its place", "Cl₂ gas at 1000 K and 1 bar", "solid PdO from the Materials Project", "solid PdSe₂O₅ from the Materials Project", "solid PdSe from the Materials Project"]}, "unpaired_electrons": {"+1": 0, "0": 1}, "capture_of_a_carrier": {"charge_before": 0, "captures": "hole", "zero_phonon_line_eV": 1.24, "relaxation_energy_eV": 0.29, "mean_phonon_energy_meV": 45, "huang_rhys_factor": null, "classical_barrier_to_nonradiative_capture_eV": null, "emission_peak_if_radiative_eV": 0.95, "emission_width_at_300_K_eV": 0.32}}, "structure": {"cell": {"a": 6.582, "b": 7.082, "c": 7.017, "beta": 117.35}, "sites": [["Pd", "4e", 0.25, 0.25, 0], ["Se", "4i", 0.1691, 0, 0.3556], ["O", "4i", 0.1136, 0, 0.8655], ["O", "8j", 0.2244, 0.3083, 0.7096]], "relaxed_in": "r²SCAN+rVV10", "starting_structure": "a calculated one from the Materials Project"}, "ground_state": {"method": "r²SCAN+rVV10", "program": "our DFT code", "energy_above_hull_meV_per_atom": 7, "magnetic_order": "none"}, "notes_on_the_results": {"notes": ["Aligned by the mean electrostatic potential, HSE06's valence-band top lies 0.85 eV below r²SCAN+rVV10's, and its conduction-band bottom 0.64 eV above r²SCAN+rVV10's, whose gap is 0.70 eV with the supercell's settings. Unless it is said below, a deep level stays put while those edges move, so its depth changes by that edge's shift.", "The formation energies and levels are from single points in our DFT code with r²SCAN+rVV10, at the same k-point, on the structures that VASP relaxed: the perfect cell's and the defect's at charges of +1, 0 and −1. The elements' energies are our DFT code's too, as the chemical potentials are. The structures, the spins, the orbitals that decide which states count and the relaxation that follows a capture are VASP's. So are r²SCAN's own gap and band edges above.", "At a charge of +1, it has 2 Pd at 2.23 Å, 1 Se at 2.60 Å and 2 O at 2.65 to 2.71 Å, where O had 1 Se at 1.79 Å, 2 Pd at 2.01 Å and 2 O at 2.69 Å, and lies 0.5 Å off the site, and one Se atom has moved 0.7 Å away from the defect's site. At a charge of 0, with one unpaired electron and 36% of the atoms' spin on one Se, it has 2 Pd at 2.21 Å and 1 O at 2.66 Å, where O had 1 Se at 1.79 Å, 2 Pd at 2.01 Å and 1 O at 2.69 Å (of which 1 Se is now 2.73 Å away), and lies 0.4 Å off the site, and one Se atom has moved 0.8 Å away from the defect's site. At a charge of −1, it has 2 Pd at 2.20 Å and 1 Se at 2.67 Å, where O had 1 Se at 1.79 Å and 2 Pd at 2.01 Å, and lies 0.3 Å off the site, and one Se atom has moved 0.8 Å away from the defect's site.", "By these energies the crystal can't form from O₂ at 1000 K and 1 bar (−1.10 eV for O), so, of the growths that its competing phases allow, the one that needs the least of that gas is taken, whether or not it is the best. These energies put the crystal 7 meV per atom above its competing phases of other formulas, which is within the functional's error, so it is taken as level with them, which narrows the chemical potentials' range or fixes them.", "At a charge of 0 the defect can capture a hole from the valence-band top, which frees 1.24 eV. The atoms then move, by 2.7 amu^½ Å in mass-weighted distance, and give 0.29 eV to phonons, so the emission peaks at 0.95 eV. Of that relaxation, 0.09 eV is the correction for the cell's size, mostly for the ions' polarisation beyond it. The motion and its forces are only those within the cell. By the forces that set off that motion, the phonons' mean energy is 45 meV. That makes the band 0.27 eV wide at half its height in the cold, and 0.32 eV at 300 K. The classical barrier to capture and the Huang–Rhys factor are too sensitive to the small forces that were left on the initial structure to be given. Any error in HSE06's gap passes into these energies. Stiff modes rule the phonons' mean energy, so a Huang–Rhys factor made from it would be a lower bound. In our tests in GaN, this method's emission peaks were 0.15 to 0.9 eV too low.", "The energy at a charge of −1 turns on whether one of its orbitals shifts with a band edge from r²SCAN to HSE06, so neither that nor its levels are settled. Whether a charge more negative than 0 is stable isn't known, since that turns on an energy that this method can't give.", "These numbers aren't settled, and are only for information. With the Fermi level at the valence-band top, the formation energy came out at 4.01 eV at a charge of −1. Counted from the valence-band top, the runs put the level (0/−1) at 2.01 eV.", "The supercell's shape and volume were held, and the strain around this Cl reaches its images, so the formation energies may be too high or too low.", "The remaining notes are on the crystal's structure and ground state.", "In our tests on compounds of Rh, Ir, Pd, Pt or Au with oxygen or a halogen, so narrow a gap in r²SCAN+rVV10 was typically 45 to 65% narrower than HSE06's, which may itself be too wide."]}, "run_times": {"this_property": ["Our DFT code, r²SCAN single point, 2 runs (10 atoms): 7 s (64 k-points) and 10 s (288 k-points) on 4 vCPUs (AMD EPYC).", "Our DFT code, r²SCAN single point with band energies (10 atoms, 144 k-points, bands at 258 k-points): 8 s on 16 vCPUs (AMD EPYC).", "Our DFT code, r²SCAN single point with band energies, 2 runs (10 atoms, 144 k-points): 7 s (bands at 22 k-points) and 11 s (bands at 4 k-points) on 4 vCPUs.", "Our DFT code, HSE06 single point with band energies (10 atoms, 128 k-points, bands at 2 k-points): 52 s on 16 vCPUs (AMD EPYC).", "Our DFT code, r²SCAN DFPT Γ-point phonons, permittivity and Born charges with their ground state (10 atoms, 288 k-points, further k-points of its own for the field's response): 3.7 min on 16 vCPUs (Intel Xeon).", "pydefect, finite-size charge corrections, 14 runs: 2 to 3 s each on 4 vCPUs, summing to 37 s.", "Our DFT code, r²SCAN+rVV10 single point, 4 runs (50 atoms, 1 k-point): from 19 s (charged cell) to 32 s (spin-polarised) on 4 vCPUs (Intel Xeon), summing to 91 s.", "Our DFT code, r²SCAN+rVV10 single point with band energies (10 atoms, 144 k-points, bands at 4 k-points): 12 s on 4 vCPUs (Intel Xeon).", "Its runs, timed or not, include those on the perfect crystal, and any on an element, but not those behind its hull of competing phases."]}}